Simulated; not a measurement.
{"formula": "CaNi5In7", "space_group": "Imm2", "property": "relaxed structure and formation energy", "method": {"name": "r²SCAN", "program": "dft", "known_error": "On alloys and other crystals with few anions or none in our tests, it missed measured formation enthalpies by 0.05 eV per atom and volumes by 1.5% on average. Its competing phases and elements may have used any of our builds. Put on one zero, their energies agreed within 0.13 meV per atom in nine of ten, but about one magnetic run in fifty ended in another state."}, "notes": ["A learned potential took the relaxation's first steps, and DFT finished it. No distortion of lower symmetry was looked for, except any that an order of spins or orbitals brings, so the crystal may be unstable against one.", "The hull is built from a list of measured and predicted phases of these elements, in the same method. Most of those were relaxed by a learned potential and then loosely by DFT, which in a few left the potential's cell as it was.", "In our tests the cohesive energies of 22 transition metals missed by 0.4 eV per atom on average, and a compound carries its elements' errors in proportion.", "The states at the Fermi level are averaged over about 0.1 eV.", "A label such as Ni1 counts that element's sites, in the structure's order.", "The formation energy is relative to fcc Ca, ferromagnetic fcc Ni and tetragonal In.", "Our list of phases has no other structure of this formula, so none was compared."], "values": {"formation_energy_eV_per_atom": -0.199, "energy_above_hull_meV_per_atom": 109, "cohesive_energy_eV_per_atom": 3.44, "band_gap_eV": 0.0, "states_at_fermi_level_per_eV_per_atom": 0.59, "unenhanced_sommerfeld_coefficient_mJ_per_K2_per_mol_of_atoms": 1.39, "density_g_per_cm3": 8.25, "volume_Å3_per_atom": 17.61, "magnetic_order": "none", "dimensions_of_bonding": 3, "is_polar": true, "nearest_neighbours_Å": {"Ni–In": 2.6, "Ca–In": 2.98}, "neighbours": {"Ca": "10 In at 2.98 to 3.44 Å and 10 Ni (2 at 3.46, 4 at 3.52 and 4 at 3.53 Å)", "Ni1": "6 In (2 at 2.68, 2 at 2.69 and 2 at 2.83 Å), 4 Ni at 2.73 Å and 2 Ca at 3.46 Å [distorted icosahedron]", "Ni2": "7 In at 2.60 to 2.91 Å, 3 Ni (1 at 2.61, 1 at 2.73 and 1 at 2.80 Å) and 2 Ca at 3.52 and 3.53 Å [distorted icosahedron]", "In1": "4 Ni at 2.81 Å, 9 In (5 at 2.89 to 3.09 and 4 at 3.50 Å) and 1 Ca at 3.16 Å", "In2": "6 Ni (4 at 2.77 and 2 at 2.83 Å), 1 Ca at 2.98 Å and 7 In (1 at 3.02, 2 at 3.32 and 4 at 3.40 Å)", "In3": "4 Ni at 2.63 Å, 6 In (2 at 2.89, 2 at 2.91 and 2 at 3.05 Å) and 2 Ca at 3.44 Å [distorted icosahedron]", "In4": "5 Ni (2 at 2.60, 1 at 2.69 and 2 at 2.82 Å), 5 In at 2.91 to 3.32 Å and 2 Ca at 3.25 Å", "In5": "5 Ni (2 at 2.65, 1 at 2.68 and 2 at 2.91 Å), 8 In at 3.02 to 3.50 Å and 1 Ca at 3.12 Å"}, "lowest_mixture_of_other_formulas": [{"formula": "NiIn", "space_group": "P6/mmm", "share_of_atoms": 0.769, "formation_energy_eV_per_atom": -0.222, "structure_is_from": "the Materials Project"}, {"formula": "CaIn2", "space_group": "P6_3/mmc", "share_of_atoms": 0.231, "formation_energy_eV_per_atom": -0.594, "structure_is_from": "the Materials Project"}], "energy_above_that_mixture_meV_per_atom": 109}, "structure": {"cell": {"a": 5.411, "b": 9.236, "c": 9.162}, "sites": [["Ca", "2a", 0, 0, 0], ["Ni", "2b", 0, 0.5, 0.2645], ["Ni", "8e", 0.2413, 0.2532, 0.751], ["In", "2a", 0, 0, 0.3446], ["In", "2a", 0, 0, 0.6744], ["In", "2b", 0, 0.5, 0.7324], ["In", "4d", 0, 0.3048, 0.4831], ["In", "4d", 0, 0.3367, 0.0223]], "relaxed_in": "r²SCAN", "before_relaxation": {"source": "a calculated one from the Alexandria database", "space_group": "Imm2", "cell": {"a": 5.472, "b": 9.344, "c": 9.28}, "sites": [["Ca", "2a", 0, 0, 0], ["Ni", "2b", 0, 0.5, 0.2613], ["Ni", "8e", 0.2414, 0.2533, 0.7483], ["In", "2a", 0, 0, 0.3436], ["In", "2a", 0, 0, 0.6739], ["In", "2b", 0, 0.5, 0.7301], ["In", "4d", 0, 0.3067, 0.4801], ["In", "4d", 0, 0.3364, 0.0193]]}}, "notes_on_the_results": {"notes": ["No lower state came from starting with parallel or opposed spins."]}, "run_times": {"relaxation_and_ground_state": ["The learned potential PET-OMat, first guess at the structure, which DFT may not use (13 atoms): 14 s on 4 vCPUs (AMD EPYC).", "r²SCAN single point, 7 runs (13 atoms): from 37 s (160 k-points, light settings) to 93 s (160 k-points, spin-polarised, light settings) on 4 vCPUs (Intel Xeon), summing to 7.6 min.", "r²SCAN single point, 5 runs: from 16 s (13 atoms, 160 k-points, spin-polarised, light settings) to 45 s (26 atoms, 96 k-points, spin-polarised, light settings) on 16 vCPUs, summing to 2.4 min.", "r²SCAN relaxation (13 atoms, 160 k-points, 5 steps): 22 s on 16 vCPUs (Intel Xeon).", "r²SCAN single point with band energies (13 atoms, 180 k-points, bands at 182 k-points): 43 s on 16 vCPUs (Intel Xeon).", "Together these used 88 vCPU-minutes."]}}